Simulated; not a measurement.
{"formula": "LaGa5", "space_group": "I4/mmm", "property": "electric field gradients and quadrupole couplings", "method": {"name": "r²SCAN", "program": "dft", "known_error": "In our tests on 74 crystals, 83 quadrupole couplings of various elements lay typically 10% from the measured ones, and within 25% four times in five, though small ones can be far off."}, "notes": ["The gradients are for atoms at rest. Vzz is the tensor's principal value of largest size. A coupling is the size of eQVzz/h, for the isotope's tabulated quadrupole moment Q (Stone, IAEA, INDC(NDS)-0833, 2021). A site's number counts its element's sites in the structure's order."], "caution": "Some of these results are doubtful; see the notes after them.", "structure": {"cell": {"a": 4.355, "c": 25.803}, "sites": [["La", "4e", 0, 0, 0.147], ["Ga", "4d", 0, 0.5, 0.25], ["Ga", "4e", 0, 0, 0.3044], ["Ga", "4e", 0, 0, 0.4001], ["Ga", "8g", 0, 0.5, 0.0473]], "relaxed_in": "r²SCAN", "starting_structure": "a guess, made by putting other elements into another crystal's structure, and relaxing or resizing it with learned potentials"}, "values": {"sites": {"La": {"Vzz_1e21_V_per_m2": 1.0, "asymmetry": 0.0, "isotope": "139La", "quadrupole_coupling_size_MHz": 4.96, "highest_NQR_line_MHz": 1.06}, "Ga1": {"Vzz_1e21_V_per_m2": -6.32, "asymmetry": 0.0, "Vzz_axis": "along c", "isotope": "69Ga", "quadrupole_coupling_size_MHz": 26.1, "highest_NQR_line_MHz": 13.1}, "Ga2": {"Vzz_1e21_V_per_m2": 0.52, "asymmetry": 0.0, "Vzz_axis": "along c (towards a neighbouring Ga)", "isotope": "69Ga", "quadrupole_coupling_size_MHz": 2.15, "highest_NQR_line_MHz": 1.08}, "Ga3": {"Vzz_1e21_V_per_m2": 0.77, "asymmetry": 0.0, "Vzz_axis": "along c (towards a neighbouring Ga)", "isotope": "69Ga", "quadrupole_coupling_size_MHz": 3.17, "highest_NQR_line_MHz": 1.59}, "Ga4": {"Vzz_1e21_V_per_m2": -9.5, "asymmetry": 0.31, "Vzz_axis": "along c (towards a neighbouring Ga)", "isotope": "69Ga", "quadrupole_coupling_size_MHz": 39.3, "highest_NQR_line_MHz": 20.0}}}, "ground_state": {"method": "r²SCAN", "program": "dft", "energy_above_hull_meV_per_atom": 11, "magnetic_order": "none"}, "notes_on_the_results": {"notes": ["At Ga2, a coarser mesh of k-points changes the gradient by 21%.", "By Löwdin's projections, Ga1's p orbital along the axis of Vzz holds 0.78 electrons, and the two across it 0.63 each on average; Ga3's p orbital along the axis of Vzz holds 0.74 electrons, and the two across it 0.77 each on average; Ga4's p orbital along the axis of Vzz holds 0.78 electrons, and the two across it 0.59 each on average. These counts move charge from anions to cations, so they compare only between sites with like neighbours, and to about 0.03 electron. In our tests an imbalance of under 0.2 electron followed the gradient poorly.", "At La, a coarser mesh of k-points may change the gradient by up to a quarter, or by 0.04 × 10²¹ V/m² where it is small."]}, "run_times": {"this_property": ["r²SCAN single point with electric field gradients (12 atoms, 1,125 k-points): 14 s on 16 vCPUs (AMD EPYC).", "r²SCAN single point with electric field gradients (12 atoms, 400 k-points): 31 s on 4 vCPUs (AMD EPYC).", "r²SCAN single point (12 atoms, 400 k-points): 42 s on 4 vCPUs (AMD EPYC).", "Together these used 8.6 vCPU-minutes."]}}